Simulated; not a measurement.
{"formula": "TlBaMnBr5", "space_group": "C2/c", "property": "orbital make-up of the electronic states", "method": {"name": "r²SCAN+U+rVV10 (U = 1.7 eV on Mn), with Löwdin's projections of the states", "program": "our DFT code", "known_error": "In our tests on eleven compounds of Cr to Ni, VASP's U, which acts on other orbitals than our DFT code's, gave the d states 1 to 9 points more of the valence edge, in one made the lowest empty state another band's, and moved the d states' centre up by up to 0.4 eV and the anion's p down by up to 0.6 in the five where those were compared, while another choice of orbitals often changes a share by 10 to 60% of itself."}, "notes": ["Our DFT code projects the states on free atoms' orbitals, made orthogonal by Löwdin's method, and our own script averages over energy, so counts and shares are approximate.", "A shell's centre is the mean energy of the middle 80% of its filled states, over all its element's atoms, and its marks are the means around their 10% and 90% points. Its count includes its share of the bonds, so a formally empty shell has one too.", "The U lowers the filled states of the shell that it acts on and raises the empty ones, so these figures depend on its size.", "The shares of the highest filled and the lowest empty state are means over any states that are degenerate with them. Those within 0.3 eV can differ, since a flatter band nearby can outweigh that state.", "The rest of the states lies in shells that aren't named, such as most elements' outer s, or in no orbital, as between the atoms. Most metals' empty p shells aren't projected on, so their neighbours' counts and shares take in part of that weight.", "The empty d shell of Ba is projected on for the shares, and not for the counts.", "The d shell of Ba is wide enough to take in part of the neighbours' states, so its weight in the filled states can be too high.", "These states are calculated without spin–orbit coupling, which would split Ba 5p, Br 4p and Tl 6p.", "The remaining notes are on the crystal's structure and ground state.", "In our tests on five chlorides and bromides, the gap in r²SCAN with a U was up to 1.5 eV too narrow.", "With spin–orbit coupling a gap in r²SCAN+U+rVV10 is usually too narrow, so it needn't be nearer the real one than the gap without.", "r²SCAN+U+rVV10 can choose the wrong magnetic order, or give one to a crystal that really has none."], "caution": "The crystal's structure or ground state is in some doubt; see the notes after the results.", "structure": {"cell": {"a": 9.517, "b": 13.19, "c": 10.412, "beta": 109.88}, "sites": [["Tl", "4e", 0, 0.365, 0.25], ["Ba", "4a", 0, 0, 0], ["Mn", "4e", 0, 0.6811, 0.25], ["Br", "4e", 0, 0.1258, 0.25], ["Br", "8f", 0.1482, 0.206, 0.6493], ["Br", "8f", 0.1568, 0.4266, 0.9479]], "relaxed_in": "r²SCAN+U+rVV10 (U = 1.7 eV on Mn)", "starting_structure": "a calculated one from the Alexandria database"}, "values": {"filled_shells": {"Tl 6s": {"electrons_per_atom": 2.0, "centre_eV": -3.23, "lower_mark_eV": -4.2, "upper_mark_eV": -0.2}, "Tl 6p": {"electrons_per_atom": 0.7, "centre_eV": null, "lower_mark_eV": null, "upper_mark_eV": -0.9}, "Ba 5p": {"electrons_per_atom": 6.0, "centre_eV": -11.29, "lower_mark_eV": -11.9, "upper_mark_eV": -11.0}, "Mn 3d": {"electrons_per_atom": 5.2, "centre_eV": -2.81, "lower_mark_eV": -3.5, "upper_mark_eV": -0.6}, "Br 4p": {"electrons_per_atom": 5.6, "centre_eV": -1.28, "lower_mark_eV": -2.8, "upper_mark_eV": -0.4}}, "shares_within_0.3_eV_of_the_valence_band_top_percent": {"Br 4p": 78, "Mn 3d": 10, "Tl 6s": 9, "Ba 5d": 1, "the rest": 1}, "shares_within_0.3_eV_of_the_conduction_band_bottom_percent": {"Mn 3d": 41, "Tl 6p": 40, "Ba 5d": 5, "Br 4p": 4, "the rest": 11}, "shares_of_the_highest_filled_state_percent": {"Br 4p": 69, "Tl 6s": 15, "Mn 3d": 12, "Ba 5d": 2, "the rest": 1}, "shares_of_the_lowest_empty_state_percent": {"Tl 6p": 63, "Mn 3d": 6, "Ba 5d": 5, "Br 4p": 4, "Tl 6s": 1, "the rest": 22}}, "ground_state": {"method": "r²SCAN+U+rVV10", "program": "our DFT code", "energy_above_hull_meV_per_atom": 131, "magnetic_order": "antiferromagnetic", "kind_of_order_is_decided_in_this_method": false}, "notes_on_the_results": {"notes": ["Part of Tl 6p lies far down, among the s bands, which pull its lower mark down to −13.7 eV, and can pull its centre too, which comes out at −3.75 eV, so neither is given as a value.", "Energies are from the valence-band top, and states are counted down to −12 eV, or −17 for Tl 6s, Tl 6p, Ba 5p and Br 4p. A shell may have gaps between its marks, so its centre is a mean and needn't be a level. Weight in a distant band can pull a mark far out, and the centre too.", "The highest energy at which Ba 5p holds most of the states is −10.87 eV, and the next band begins 1.15 eV above that.", "The remaining notes are on the crystal's structure and ground state.", "The magnetic order is undecided, since the lowest states are too close to rank with confidence.", "The gap depends on the order: in r²SCAN+U+rVV10 and on the same k-points, another state, with a net moment of 5.0 μB per formula unit, has a gap that is 0.07 eV narrower."]}, "run_times": {"this_property": ["Our DFT code, r²SCAN+U+rVV10 single point with density of states, 2 runs (16 atoms, 48 k-points, 384-point k-mesh for the density of states, spin-polarised): 4.8 to 7.6 min each on 16 vCPUs (Intel Xeon).", "Of these, the runs added for the analysis of the shells (methods run: r²SCAN+U+rVV10) used 2.0 vCPU-hours.", "Of these, the runs added for the analysis of the band edges (methods run: r²SCAN+U+rVV10) used 77 vCPU-minutes.", "A calculation may also rest on runs that weren't added for it."]}}